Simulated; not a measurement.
{"formula": "BaPd2SnAs", "space_group": "P4/nmm", "property": "orbital make-up of the electronic states", "method": {"name": "r²SCAN, with Löwdin's projections of the states", "program": "our DFT code", "known_error": "In our tests on 61 crystals, our DFT code and VASP agreed within 0.05 eV on a centre and 1 point on a share nine times in ten, but another choice of orbitals often changes a share by 10 to 60% of itself, and typically moves a centre by 0.1 eV, or by 0.3 for an early metal's d and 0.7 for a metal's p."}, "notes": ["Our DFT code projects the states on free atoms' orbitals, made orthogonal by Löwdin's method, and our own script averages over energy, so counts and shares are approximate.", "A shell's centre is the mean energy of the middle 80% of its filled states, over all its element's atoms, and its marks are the means around their 10% and 90% points. Its count includes its share of the bonds, so a formally empty shell has one too.", "Energies are from the Fermi level, and states are counted down to −12 eV, or −17 for Ba 5p, Sn 5s, Sn 5p, As 4s and As 4p. A shell may have gaps between its marks, so its centre is a mean and needn't be a level. Weight in a distant band can pull a mark far out, and the centre too.", "Densities of states are of both spins, and are converged to about 5%, except beside narrow peaks and in dips. Those at the Fermi level are averaged over about 0.1 eV, so beside a steep edge they take in its tail.", "The rest of the states lies in shells that aren't named, such as most elements' outer s, or in no orbital, as between the atoms. Most metals' empty p shells aren't projected on, so their neighbours' counts and shares take in part of that weight.", "The empty d shell of Ba is projected on for the shares, and not for the counts.", "The d shell of Ba is wide enough to take in part of the neighbours' states, so its weight at the Fermi level can be too high.", "These states are calculated without spin–orbit coupling, which would split Ba 5p and Sn 5p."], "structure": {"origin_choice": 2, "cell": {"a": 4.565, "c": 10.797}, "sites": [["Ba", "2c", 0.25, 0.25, 0.2326], ["Pd", "2a", 0.75, 0.25, 0], ["Pd", "2c", 0.25, 0.25, 0.6413], ["Sn", "2b", 0.75, 0.25, 0.5], ["As", "2c", 0.25, 0.25, 0.8817]], "relaxed_in": "r²SCAN", "starting_structure": "a calculated one from the Open Quantum Materials Database"}, "values": {"filled_shells": {"Ba 5p": {"electrons_per_atom": 6.0, "centre_eV": -13.26, "lower_mark_eV": -13.5, "upper_mark_eV": -12.0}, "Pd 4d": {"electrons_per_atom": 9.4, "centre_eV": -3.11, "lower_mark_eV": -4.5, "upper_mark_eV": -1.5}, "Sn 5s": {"electrons_per_atom": 1.5, "centre_eV": -7.35, "lower_mark_eV": -9.5, "upper_mark_eV": -1.9}, "Sn 5p": {"electrons_per_atom": 2.8, "centre_eV": -2.87, "lower_mark_eV": null, "upper_mark_eV": -0.5}, "As 4s": {"electrons_per_atom": 1.7, "centre_eV": -11.12, "lower_mark_eV": -12.2, "upper_mark_eV": -6.5}, "As 4p": {"electrons_per_atom": 3.9, "centre_eV": -3.21, "lower_mark_eV": -5.0, "upper_mark_eV": -0.4}}, "states_at_the_fermi_level_per_eV_per_atom": 0.51, "mean_states_per_eV_per_atom_in_ranges_from_the_fermi_level": {"−1.5 to 0 eV": 0.59, "−0.3 to 0 eV": 0.57, "0 to 0.3 eV": 0.51, "0 to 1.5 eV": 0.38}, "shares_at_the_fermi_level_percent": {"Pd 4d": 29, "As 4p": 27, "Ba 5d": 18, "Sn 5p": 16, "Sn 5s": 3, "As 4s": 1, "the rest": 6}, "states_at_the_fermi_level_per_eV_per_atom_of_its_element": {"Ba 5d": 0.45, "Pd 4d": 0.36, "Sn 5s": 0.069, "Sn 5p": 0.4, "As 4s": 0.032, "As 4p": 0.69}}, "ground_state": {"method": "r²SCAN", "program": "our DFT code", "energy_above_hull_meV_per_atom": 43, "magnetic_order": "none"}, "notes_on_the_results": {"notes": ["Part of Sn 5p lies far down, among the s bands, which pull its lower mark down to −7.0 eV, so that isn't given as a value.", "Within 1.5 eV of the Fermi level the density of states, per eV and atom and averaged over about 0.1 eV, is highest (0.90) at −0.90 eV. It stays above half of that from −1.08 to +0.42 eV. Within 1.5 eV of the Fermi level it is lowest (0.18) at the upper end of that range."]}, "run_times": {"this_property": ["Our DFT code, r²SCAN single point with density of states, 2 runs (10 atoms, 256 k-points, 1,350-point k-mesh for the density of states): 21 to 23 s each on 16 vCPUs (AMD EPYC).", "Of these, the runs added for the analysis of the shells (methods run: r²SCAN) used 5.6 vCPU-minutes.", "Of these, the runs added for the analysis of the Fermi level (methods run: r²SCAN) used 6.1 vCPU-minutes.", "A calculation may also rest on runs that weren't added for it."]}}